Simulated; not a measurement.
{"formula": "Ag2MnSiS4", "space_group": "I-42m", "property": "effective masses", "method": {"name": "r²SCAN without spin–orbit coupling or phonons, as the bare bands' conductivity masses, averaged over each edge's carriers at 300 K", "program": "The DFT code and BoltzTraP2 26.3.1", "known_error": "We have no test on magnets, whose masses depend strongly on the functional."}, "notes": ["A carrier's mass is the harmonic mean over directions.", "The distance to the next band is the least at one k-point, among the states within 0.1 eV of the edge.", "The masses are averaged over magnetic domains.", "The moments are held in their order, which a real crystal may have lost at 300 K. Another order, even of nearly the same energy, can halve or double a heavy mass.", "The remaining notes are on the crystal's structure and ground state.", "r²SCAN can choose the wrong magnetic order, or give one to a crystal that really has none."], "caution": "The crystal's structure or ground state is in some doubt; see the notes after the results.", "values": {"electron_mass_mₑ": 0.48, "electron_masses_by_direction_mₑ": {"in the ab plane": 0.44, "along c": 0.58}, "electron_density_of_states_mass_mₑ": 0.44, "effective_density_of_conduction_states_at_300_K_per_cm3": 7.3e+18, "distance_to_the_next_conduction_band_of_its_spin_eV": 0.55, "hole_mass_mₑ": 2.1, "hole_masses_by_direction_mₑ": {"in the ab plane": 1.5, "along c": 6.7}, "hole_density_of_states_mass_mₑ": 5.0, "effective_density_of_valence_states_at_300_K_per_cm3": 2.8e+20, "distance_to_the_next_valence_band_of_its_spin_eV": 0.01}, "structure": {"cell": {"a": 5.419, "c": 11.663}, "sites": [["Ag", "4d", 0, 0.5, 0.25], ["Mn", "2a", 0, 0, 0], ["Si", "2b", 0, 0, 0.5], ["S", "8i", 0.2265, 0.2265, 0.3927]], "relaxed_in": "r²SCAN", "starting_structure": "a calculated one from the Alexandria database"}, "ground_state": {"method": "r²SCAN", "program": "dft", "energy_above_hull_meV_per_atom": 10, "magnetic_order": "antiferromagnetic"}, "notes_on_the_results": {"notes": ["The magnetic cell is twice as large as the crystal's primitive cell. That folds the bands, so the next band can be the same one, brought from another wavevector.", "The remaining notes are on the crystal's structure and ground state.", "Without a U, the gap in r²SCAN of a compound with moments on an open d shell can be several times too narrow."]}, "run_times": {"this_property": ["r²SCAN single point with band energies, 6 runs (16 atoms, 128 k-points, spin-polarised): from 30 s (bands at 46 k-points) to 2.2 min (bands at 320 k-points) on 16 vCPUs (AMD EPYC), summing to 7.8 min.", "BoltzTraP2, band interpolation and Boltzmann transport (16 atoms, 12 bands, 611 irreducible k-points): 29 s on 4 vCPUs (AMD EPYC).", "Together these used 2.1 vCPU-hours."]}}